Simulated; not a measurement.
{"formula": "Na6SnI8", "space_group": "Fm-3m", "property": "effective masses", "method": {"name": "r²SCAN+rVV10 without spin–orbit coupling or phonons, as the bare bands' conductivity masses, averaged over each edge's carriers at 300 K", "program": "The DFT code and BoltzTraP2 26.3.1", "known_error": "In our tests against HSE06 with spin–orbit coupling, r²SCAN's mean masses were 8% off for the electrons of 12 semiconductors and 13% off for the holes of nine, which were mostly too light."}, "notes": ["The distance to the next band is the least at one k-point, among the states within 0.1 eV of the edge.", "Spin–orbit coupling on its heavy atoms can change the masses markedly.", "The remaining notes are on the crystal's structure and ground state.", "The gap of a halide in r²SCAN+rVV10 is typically 25 to 35% too narrow, by our tests."], "values": {"electron_mass_mₑ": 0.53, "electron_density_of_states_mass_mₑ": 1.4, "effective_density_of_conduction_states_at_300_K_per_cm3": 4e+19, "conduction_bottom_at": "L", "distance_to_the_next_conduction_band_eV": 0.6, "hole_mass_mₑ": 1.7, "hole_density_of_states_mass_mₑ": 6.5, "effective_density_of_valence_states_at_300_K_per_cm3": 4.1e+20, "valence_top_at": "W", "distance_to_the_next_valence_band_eV": 0.96}, "structure": {"cell": {"a": 12.773}, "sites": [["Na", "24d", 0, 0.25, 0.25], ["Sn", "4a", 0, 0, 0], ["I", "8c", 0.25, 0.25, 0.25], ["I", "24e", 0.2499, 0, 0]], "relaxed_in": "r²SCAN+rVV10", "starting_structure": "a calculated one from the Alexandria database"}, "ground_state": {"method": "r²SCAN+rVV10", "program": "dft", "energy_above_hull_meV_per_atom": 2, "magnetic_order": "none"}, "run_times": {"this_property": ["r²SCAN+rVV10 single point with band energies (15 atoms, 16 k-points, bands at 10 k-points): 18 s on 4 vCPUs (Intel Xeon).", "r²SCAN+rVV10 single point with band energies, 4 runs (15 atoms, 16 k-points): from 20 s (bands at 69 k-points) to 65 s (bands at 320 k-points) on 16 vCPUs (Intel Xeon), summing to 3.0 min.", "BoltzTraP2, band interpolation and Boltzmann transport (15 atoms, 4 bands, 237 irreducible k-points): 3 s on 4 vCPUs (Intel Xeon).", "Together these used 49 vCPU-minutes."]}}